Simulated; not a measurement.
{"formula": "CaFeB4", "space_group": "Cmmm", "property": "Bader charges", "method": {"name": "r²SCAN, with Bader's analysis of the density", "program": "our DFT code", "known_error": "In our tests on over 100 crystals, our DFT code's and VASP's mean charges of an element differed by 0.01 e in the median, and by about 0.3 e at most, in perchlorates, where our DFT code's match a calculation with all the electrons."}, "notes": ["Sites are numbered by element in the order of the structure's list, and are given only where an element's atoms differ by 0.05 e or more.", "A Bader charge is not an oxidation state: in a salt it's usually smaller, and in an alloy it also counts how the atoms share the space.", "Our own script averages the atoms' charges, and gives any maximum of the density on a bond between two like atoms of a non-metal or metalloid to those atoms.", "Electrons between the atoms, as in an electride, count as an atom's unless the density has a maximum there.", "The remaining notes are on the crystal's structure and ground state.", "r²SCAN puts the magnetic metals Cr, Fe and Co too low in energy beside many of their compounds, so one that has been made can seem unstable, most of all where that element is among its competing phases.", "r²SCAN can give a metal moments that are too large, or that the real one lacks, and can choose the wrong order."], "structure": {"cell": {"a": 7.267, "b": 9.352, "c": 3.326}, "sites": [["Ca", "4i", 0, 0.1982, 0], ["Fe", "4g", 0.3349, 0, 0], ["B", "4h", 0.1346, 0, 0.5], ["B", "4j", 0, 0.4094, 0.5], ["B", "8q", 0.2213, 0.3449, 0.5]], "relaxed_in": "r²SCAN", "starting_structure": "a calculated one, made by putting other elements into a structure from the Materials Project or the Crystallography Open Database and relaxing it with the learned potential PET-OMat"}, "values": {"mean_charges_e": {"Ca": 1.36, "Fe": 0.52, "B": -0.47}, "charges_of_unlike_sites_e": {"B1": -0.52, "B2": -0.5, "B3": -0.43}, "mean_basin_volumes_Å3": {"Ca": 10.5, "Fe": 9.8, "B": 9.0}}, "ground_state": {"method": "r²SCAN", "program": "our DFT code", "energy_above_hull_meV_per_atom": 51, "magnetic_order": "antiferromagnetic"}, "run_times": {"this_property": ["Our DFT code, r²SCAN single point with Bader charges (24 atoms, 392 k-points, spin-polarised): 33 s on 16 vCPUs (AMD EPYC)."]}}